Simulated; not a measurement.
{"formula": "FeBON", "space_group": "Pmc2_1", "property": "relaxed structure and formation energy", "method": {"name": "r²SCAN", "program": "dft", "known_error": "On compounds other than oxides and halides in our tests, it missed measured formation enthalpies by 0.06 eV per atom and volumes by 1.6% on average. Its competing phases and elements may have used any of our builds. Put on one zero, their energies agreed within 0.13 meV per atom in nine of ten, but about one magnetic run in fifty ended in another state."}, "notes": ["A learned potential took the relaxation's first steps, and DFT finished it. No distortion of lower symmetry was looked for, except any that an order of spins or orbitals brings, so the crystal may be unstable against one.", "In our tests the cohesive energies of 22 transition metals missed by 0.4 eV per atom on average, and a compound carries its elements' errors in proportion.", "Its gap is called direct or indirect in the zone of the magnetic cell, which is twice as large as the crystal's primitive cell and folds its bands.", "r²SCAN can choose the wrong magnetic order, or give one to a crystal that really has none."], "caution": "Some of these results are doubtful; see the notes after them.", "structure": {"cell": {"a": 2.63, "b": 5.542, "c": 4.428}, "sites": [["Fe", "2a", 0, 0.1261, 0], ["B", "2b", 0.5, 0.3608, 0.4944], ["O", "2b", 0.5, 0.4012, 0.1504], ["N", "2a", 0, 0.2228, 0.5695]], "relaxed_in": "r²SCAN", "before_relaxation": {"source": "a calculated one from the Open Quantum Materials Database", "space_group": "Pmc2_1", "cell": {"a": 2.679, "b": 5.62, "c": 4.469}, "sites": [["Fe", "2a", 0, 0.1516, 0], ["B", "2b", 0.5, 0.353, 0.4839], ["O", "2b", 0.5, 0.415, 0.147], ["N", "2a", 0, 0.2122, 0.5418]]}}, "values": {"formation_energy_eV_per_atom": -1.143, "cohesive_energy_eV_per_atom": 5.76, "band_gap_eV": 0.55, "gap_is_direct": false, "least_direct_gap_eV": 0.66, "density_g_per_cm3": 4.97, "volume_Å3_per_atom": 8.07, "magnetic_order": "antiferromagnetic", "kind_of_order_is_decided_in_this_method": true, "net_moment_μB_per_formula_unit": 0.0, "dimensions_of_bonding": 3, "is_polar": true, "nearest_neighbours_Å": {"B–O": 1.49, "B–N": 1.56, "Fe–N": 1.96}, "neighbours": {"Fe": "3 N (1 at 1.96, 1 at 1.98 and 1 at 2.58 Å), 2 O at 2.12 Å and 4 Fe (2 at 2.62 and 2 at 2.63 Å)", "B": "2 O at 1.49 and 1.54 Å and 2 N at 1.56 Å", "O": "2 B at 1.49 and 1.54 Å (126° apart) and 2 Fe at 2.12 Å", "N": "2 B at 1.56 Å (115° apart) and 3 Fe (1 at 1.96, 1 at 1.98 and 1 at 2.58 Å)"}, "shortest_distances_of_other_pairs_Å": {"Fe–B": 2.87}}, "notes_on_the_results": {"notes": ["Through its 2 O and 3 N, Fe shares edges with 2 Fe and 2 B, and corners with 4 Fe (Fe–O/N–Fe 77 to 152°) and 6 B. Through its 2 O and 2 N, B shares edges with 2 Fe, and corners with 6 Fe and 4 B (B–N/O–B 115 to 126°).", "The formation energy is relative to ferromagnetic bcc Fe, α-rhombohedral B, O₂ molecules and N₂ molecules.", "No energy above the hull was calculated in this method.", "Without a U, the gap in r²SCAN of a compound with moments on an open d shell can be several times too narrow.", "The d electrons can settle in several states here, and a plain start needn't reach the lowest. So after a first relaxation and search of the magnetic orders, the DFT code searched for it, on coarse settings and with no symmetry imposed. The r²SCAN structure and order were then found again, starting from that search's orbitals, which may have less symmetry than the structure that is given. A lower state may still exist, as in a larger cell. Each search of the orbitals was also tried with a negligible U, of 10⁻⁶ eV, which can change where it ends. The crystal isn't compared with competing phases, since their orbitals weren't searched in that way."]}, "run_times": {"relaxation_and_ground_state": ["The learned potential PET-OMat, first guess at the structure, which DFT may not use (8 atoms): 8 s on 4 vCPUs (AMD EPYC).", "r²SCAN single point, 7 runs (8 atoms): from 10 s (660 k-points, light settings) to 29 s (792 k-points, spin-polarised, light settings) on 4 vCPUs (AMD EPYC), summing to 2.5 min.", "r²SCAN single point, 6 runs (spin-polarised): from 8 s (16 atoms, 336 k-points, light settings) to 33 s (16 atoms, 768 k-points) on 16 vCPUs (AMD EPYC), summing to 92 s.", "r²SCAN relaxation, 4 runs (spin-polarised): from 13 s (8 atoms, 588 k-points, 8 steps) to 72 s (16 atoms, 768 k-points, 6 steps) on 16 vCPUs (AMD EPYC), summing to 2.4 min.", "r²SCAN single point, 14 runs (spin-polarised): from 14 s (8 atoms, 660 k-points, light settings) to 3.6 min (32 atoms, 384 k-points) on 16 vCPUs (AMD EPYC), summing to 9.8 min.", "r²SCAN single point, 12 runs: from 6 s (8 atoms, 700 k-points, light settings) to 2.7 min (16 atoms, 144 k-points, spin-polarised) on 8 vCPUs, summing to 12 min.", "r²SCAN single point, 19 runs (spin-polarised): from 53 s (8 atoms, 280 k-points) to 13 min (16 atoms, 702 k-points) on 4 vCPUs (Intel Xeon), summing to 2.2 h.", "r²SCAN relaxation, 6 runs (spin-polarised): from 43 s (16 atoms, 280 k-points, 2 steps) to 6.3 min (32 atoms, 176 k-points, 10 steps) on 16 vCPUs, summing to 18 min.", "r²SCAN relaxation (8 atoms, 560 k-points, spin-polarised, 17 steps): 23 min on 8 vCPUs (Intel Xeon).", "r²SCAN relaxation, 13 runs (spin-polarised): from 5.2 min (8 atoms, 672 k-points, 3 steps) to 2.5 h (16 atoms, 294 k-points, 24 steps) on 4 vCPUs (Intel Xeon), summing to 7.6 h.", "r²SCAN search for the lowest filling of the orbitals, 2 runs (16 atoms, 24 k-points, spin-polarised, light settings): 1.8 to 2.1 min each on 8 vCPUs (Intel Xeon).", "r²SCAN search for the lowest filling of the orbitals, 4 runs (spin-polarised, light settings): from 8 s (8 atoms, 36 k-points) to 80 s (16 atoms, 24 k-points) on 4 vCPUs (Intel Xeon), summing to 3.2 min.", "r²SCAN single point with band energies (16 atoms, 336 k-points, bands at 474 k-points, spin-polarised): 4.4 min on 16 vCPUs (Intel Xeon).", "r²SCAN single point with band energies, 3 runs (16 atoms, 336 k-points, spin-polarised): from 5.7 min (bands at 51 k-points) to 7.3 min (bands at 60 k-points) on 4 vCPUs (Intel Xeon), summing to 20 min.", "Together these used 56 vCPU-hours."]}}